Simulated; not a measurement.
{"formula": "ErPd2Sn", "space_group": "Fm-3m", "property": "plasma frequency and Fermi velocity", "method": {"name": "r²SCAN", "program": "Our DFT code and BoltzTraP2 26.3.1", "known_error": "In our tests on 28 metals, its plasma frequencies missed the measured ones by 13% in the median and were mostly too high, most of all in the magnets Fe and FeSn, at 1.7 and 2.6 times the measured."}, "notes": ["BoltzTraP2 interpolated the bands from 220 irreducible k-points. The sums over the Fermi surface are at 300 K, without spin–orbit coupling. The plasma frequency is Drude's, unscreened. All electrons are taken to have one mean free path λ, which isn't calculated. Correlations that make electrons heavier are left out.", "The remaining notes are on the crystal's structure and ground state.", "Er is calculated as trivalent, with its 4f electrons held in the core, so their moment and levels are left out. Its PAW file is pslibrary's, regenerated with an added f projector that was set by agreement with VASP.", "The ground state's values with spin–orbit coupling are our DFT code's without it, plus the changes that VASP finds in r²SCAN, since our DFT code can't add it with our PAW files that hold 4f electrons in the core."], "structure": {"cell": {"a": 6.699}, "sites": [["Er", "4a", 0, 0, 0], ["Pd", "8c", 0.25, 0.25, 0.25], ["Sn", "4b", 0.5, 0.5, 0.5]], "relaxed_in": "r²SCAN", "starting_structure": "a measured one from the Crystallography Open Database"}, "values": {"plasma_frequency_eV": 4.76, "rms_fermi_velocity_1e5_m_per_s": 6.19, "resistivity_times_mean_free_path_1e-16_ohm_m2": 14.1}, "ground_state": {"method": "r²SCAN", "program": "our DFT code", "energy_above_hull_meV_per_atom": 0, "magnetic_order_without_4f_moments": "none"}, "run_times": {"this_property": ["Our DFT code, r²SCAN single point with band energies, 5 runs (4 atoms, 9×9×9 k-mesh): from 7 s (bands at 45 k-points) to 11 s (bands at 320 k-points) on 4 vCPUs (AMD EPYC), summing to 41 s.", "BoltzTraP2, band interpolation and Boltzmann transport, 3 runs (4 atoms, 4 bands): from 9 s (45 irreducible k-points) to 9 s (220 irreducible k-points) on 4 vCPUs (Intel Xeon), summing to 27 s.", "Together these used 4.5 vCPU-minutes."]}}